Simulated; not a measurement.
{"formula": "HfTa6Mo2", "space_group": "C2/m", "property": "orbital make-up of the electronic states", "method": {"name": "r²SCAN, with Löwdin's projections of the states", "program": "our DFT code", "known_error": "In our tests on 61 crystals, our DFT code and VASP agreed within 0.05 eV on a centre and 1 point on a share nine times in ten, but another choice of orbitals often changes a share by 10 to 60% of itself, and typically moves a centre by 0.1 eV, or by 0.3 for an early metal's d and 0.7 for a metal's p."}, "notes": ["Our DFT code projects the states on free atoms' orbitals, made orthogonal by Löwdin's method, and our own script averages over energy, so counts and shares are approximate.", "A shell's centre is the mean energy of the middle 80% of its filled states, over all its element's atoms, and its marks are the means around their 10% and 90% points. Its count includes its share of the bonds, so a formally empty shell has one too.", "Energies are from the Fermi level, and states are counted down to −17 eV. A shell may have gaps between its marks, so its centre is a mean and needn't be a level. Weight in a distant band can pull a mark far out, and the centre too.", "Densities of states are of both spins, and are converged to about 5%, except beside narrow peaks and in dips. Those at the Fermi level are averaged over about 0.1 eV, so beside a steep edge they take in its tail.", "The rest of the states lies in shells that aren't named, such as most elements' outer s, or in no orbital, as between the atoms. Most metals' empty p shells aren't projected on, so their neighbours' counts and shares take in part of that weight.", "These states are calculated without spin–orbit coupling, which would split Hf 5d and Ta 5d."], "structure": {"cell": {"a": 10.448, "b": 3.252, "c": 9.979, "beta": 108.66}, "sites": [["Hf", "2a", 0, 0, 0], ["Ta", "4i", 0.0091, 0, 0.3324], ["Ta", "4i", 0.3212, 0, 0.1196], ["Ta", "4i", 0.3309, 0, 0.4357], ["Mo", "4i", 0.3311, 0, 0.7718]], "relaxed_in": "r²SCAN", "starting_structure": "a calculated one from the Alexandria database"}, "values": {"filled_shells": {"Hf 5d": {"electrons_per_atom": 3.0, "centre_eV": -1.8, "lower_mark_eV": -3.8, "upper_mark_eV": -0.4}, "Ta 5d": {"electrons_per_atom": 4.0, "centre_eV": -1.89, "lower_mark_eV": -3.9, "upper_mark_eV": -0.4}, "Mo 4d": {"electrons_per_atom": 5.4, "centre_eV": -1.92, "lower_mark_eV": -3.8, "upper_mark_eV": -0.6}}, "states_at_the_fermi_level_per_eV_per_atom": 0.94, "mean_states_per_eV_per_atom_in_ranges_from_the_fermi_level": {"−1.5 to 0 eV": 1.29, "−0.3 to 0 eV": 1.03, "0 to 0.3 eV": 0.86, "0 to 1.5 eV": 0.54}, "shares_at_the_fermi_level_percent": {"Ta 5d": 62, "Mo 4d": 14, "Hf 5d": 8, "the rest": 16}, "states_at_the_fermi_level_per_eV_per_atom_of_its_element": {"Hf 5d": 0.7, "Ta 5d": 0.87, "Mo 4d": 0.59}}, "ground_state": {"method": "r²SCAN", "program": "our DFT code", "energy_above_hull_meV_per_atom": 27, "magnetic_order": "none"}, "notes_on_the_results": {"notes": ["Within 1.5 eV of the Fermi level the density of states, per eV and atom and averaged over about 0.1 eV, is highest (1.48) at the lower end of that range. Within 1.5 eV of the Fermi level it is lowest (0.30) at +1.10 eV."]}, "run_times": {"this_property": ["Our DFT code, r²SCAN single point with density of states (9 atoms, 12×12×12 k-mesh, 22×22×22 k-mesh for the density of states): 3.8 min on 16 vCPUs (AMD EPYC)."]}}